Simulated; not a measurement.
{"formula": "C11H11ClN5O7Re", "space_group": "P-1", "property": "relaxed structure and formation energy", "method": {"name": "r²SCAN+rVV10", "program": "dft", "known_error": "On molecular and organic crystals with hydrogen in our tests, none with a Hubbard U, it put 14 formation energies 0.1 eV per atom below their measured enthalpies, and made volumes 5% too small, on average. Its competing phases and elements may have used any of our builds. Put on one zero, their energies agreed within 0.13 meV per atom in nine of ten, but about one magnetic run in fifty ended in another state."}, "notes": ["The values with spin–orbit coupling rest on a further run, with no atom moved. All the others leave it out.", "The hull is built from a list of measured and predicted phases of these elements, in the same method. Most of those were relaxed by a learned potential and then loosely by DFT, which in a few left the potential's cell as it was.", "In our tests the cohesive energies of 22 transition metals missed by 0.4 eV per atom on average, and a compound carries its elements' errors in proportion.", "The formation energy leaves out zero-point energy, which matters with so much hydrogen, and in our tests those of compounds rich in N–H bonds lay 0.06 to 0.19 eV per atom below their measured enthalpies.", "The cohesive energy is relative to free atoms, and not to free molecules.", "An organic compound can lie far above the hull and still keep, since its bonds change only over high barriers.", "The groups are judged by their atoms' distances, and leave out bonds to metals.", "A label such as C1 counts that element's sites, in the structure's order.", "The formation energy is relative to hcp Re, graphite, O₂ molecules, N₂ molecules, H₂ molecules and Cl₂ molecules.", "Our list of phases has no other structure of this formula, so none was compared.", "In a crystal of molecules, the gap in r²SCAN+rVV10 was typically 35 to 45% narrower than by G₀W₀ in our tests."], "structure": {"cell": {"a": 7.869, "b": 10.377, "c": 10.432, "alpha": 87.9, "beta": 95.94, "gamma": 109.37}, "sites": [["Re", "2i", 0.1412, 0.3553, 0.1898], ["C", "2i", 0.0552, 0.8112, 0.5642], ["C", "2i", 0.1154, 0.5256, 0.2302], ["C", "2i", 0.0938, 0.6941, 0.9038], ["C", "2i", 0.1065, 0.9367, 0.1335], ["C", "2i", 0.1604, 0.8911, 0.4669], ["C", "2i", 0.2461, 0.4285, 0.0344], ["C", "2i", 0.2828, -0.0052, 0.1032], ["C", "2i", 0.3215, 0.1352, 0.1164], ["C", "2i", 0.3227, 0.4885, 0.6115], ["C", "2i", 0.369, 0.6163, 0.5544], ["C", "2i", 0.4561, 0.3143, 0.3911], ["O", "2i", 0.0952, 0.6274, 0.2542], ["O", "2i", 0.2238, 0.1619, 0.6536], ["O", "2i", 0.2357, 0.723, 0.9593], ["O", "2i", 0.3043, 0.466, 0.9376], ["O", "2i", 0.3098, -0.0025, 0.7832], ["O", "2i", 0.4646, 0.2336, 0.8194], ["O", "2i", 0.5027, 0.1272, 0.6322], ["N", "2i", 0.0251, 0.2533, 0.3561], ["N", "2i", 0.0485, 0.0388, 0.1634], ["N", "2i", 0.1778, 0.1612, 0.153], ["N", "2i", 0.3994, 0.3946, 0.3059], ["N", "2i", 0.464, 0.4859, 0.6936], ["H", "2i", 0.0192, 0.8319, 0.1371], ["H", "2i", 0.0783, 0.9674, 0.8161], ["H", "2i", 0.1058, 0.9715, 0.433], ["H", "2i", 0.1561, 0.827, 0.3854], ["H", "2i", 0.2029, 0.4, 0.6001], ["H", "2i", 0.3004, 0.9365, 0.5077], ["H", "2i", 0.2905, 0.6534, 0.4808], ["H", "2i", 0.3707, 0.9427, 0.0757], ["H", "2i", 0.369, 0.2124, 0.41], ["H", "2i", 0.4441, 0.2178, 0.1014], ["H", "2i", 0.475, 0.4069, 0.7512], ["Cl", "2i", 0.3763, 0.1307, 0.7216]], "relaxed_in": "r²SCAN+rVV10", "before_relaxation": {"source": "a measured one from the Crystallography Open Database", "space_group": "P-1", "cell": {"a": 8.026, "b": 10.751, "c": 10.799, "alpha": 90.65, "beta": 93.55, "gamma": 109.83}, "sites": [["Re", "2i", 0.1252, 0.344, 0.1973], ["C", "2i", 0.0587, 0.8089, 0.5595], ["C", "2i", 0.0987, 0.5088, 0.245], ["C", "2i", 0.1082, 0.7053, 0.8867], ["C", "2i", 0.1085, 0.9426, 0.1341], ["C", "2i", 0.1512, 0.8815, 0.4569], ["C", "2i", 0.224, 0.4186, 0.0479], ["C", "2i", 0.2792, 0.0031, 0.1039], ["C", "2i", 0.3089, 0.1372, 0.1158], ["C", "2i", 0.3414, 0.4965, 0.6319], ["C", "2i", 0.3843, 0.6142, 0.5749], ["C", "2i", 0.4433, 0.3202, 0.3811], ["O", "2i", 0.0798, 0.6058, 0.2722], ["O", "2i", 0.2365, 0.1724, 0.6679], ["O", "2i", 0.2459, 0.7336, 0.9369], ["O", "2i", 0.2838, 0.4614, 0.9562], ["O", "2i", 0.3227, 0.0227, 0.7808], ["O", "2i", 0.485, 0.244, 0.8053], ["O", "2i", 0.4901, 0.1408, 0.6279], ["N", "2i", 0.014, 0.2474, 0.3609], ["N", "2i", 0.0438, 0.0377, 0.1633], ["N", "2i", 0.1632, 0.1575, 0.1521], ["N", "2i", 0.3826, 0.3885, 0.3023], ["N", "2i", 0.4821, 0.4981, 0.7059], ["H", "2i", 0.0482, 0.8519, 0.1344], ["H", "2i", 0.0616, 0.9766, 0.8136], ["H", "2i", 0.0954, 0.9432, 0.4289], ["H", "2i", 0.1464, 0.8205, 0.39], ["H", "2i", 0.2336, 0.4272, 0.6213], ["H", "2i", 0.2729, 0.9285, 0.4841], ["H", "2i", 0.3135, 0.6435, 0.5193], ["H", "2i", 0.3586, 0.9628, 0.0803], ["H", "2i", 0.3768, 0.2361, 0.405], ["H", "2i", 0.4146, 0.2037, 0.1008], ["H", "2i", 0.4851, 0.4346, 0.7526], ["Cl", "2i", 0.3817, 0.1454, 0.7216]]}}, "values": {"formation_energy_eV_per_atom": -0.221, "energy_above_hull_meV_per_atom": 465, "cohesive_energy_eV_per_atom": 4.77, "band_gap_eV": 3.85, "gap_is_direct": false, "least_direct_gap_eV": 3.88, "density_g_per_cm3": 2.27, "volume_Å3_per_atom": 11.1, "magnetic_order": "none", "formation_energy_with_spin_orbit_eV_per_atom": -0.218, "band_gap_with_spin_orbit_eV": 3.78, "least_direct_gap_with_spin_orbit_eV": 3.81, "covalent_groups_of_non_metals_per_formula_unit": {"C2H3N": 1, "CO": 3, "C3H4N2": 2, "ClO4": 1}, "dimensions_of_bonding": 0, "is_polar": false, "nearest_neighbours_Å": {"N–H": 1.02, "C–H": 1.07, "C–N": 1.15, "C–O": 1.15, "O–Cl": 1.44, "Re–C": 1.91}, "neighbours": {"Re": "3 C (2 at 1.91 and 1 at 1.92 Å) and 3 N (1 at 2.13 and 2 at 2.18 Å) [ReC₃N₃ octahedron, angles 83 to 95°]", "C1": "1 N at 1.15 Å and 1 C at 1.43 Å (N–C–C 178°)", "C2, C3 and C6": "1 O at 1.15 to 1.16 Å and 1 Re at 1.91 to 1.92 Å (O–C–Re 176 to 179°)", "C4, C8, C9 and C11": "1 H at 1.08 Å, 1 N at 1.34 Å and 1 C at 1.38 to 1.40 Å (N–C–C 107 to 110°)", "C5": "3 H at 1.09 Å and 1 C at 1.43 Å", "C7 and C10": "1 H at 1.07 to 1.08 Å and 2 C at 1.38 to 1.40 Å (C–C–C 105°)", "O1, O3 and O4": "1 C at 1.15 to 1.16 Å", "O2, O5, O6 and O7": "1 Cl at 1.44 to 1.46 Å", "N1": "1 C at 1.15 Å and 1 Re at 2.13 Å (C–N–Re 172°)", "N2 and N5": "1 H at 1.02 Å, 1 C at 1.34 Å and 1 N at 1.35 Å (C–N–N 111 to 112°)", "N3 and N4": "1 C at 1.34 Å, 1 N at 1.35 Å (C–N–N 106°) and 1 Re at 2.18 Å", "H1, H3, H4, H5, H6, H7, H8, H9 and H10": "1 C at 1.07 to 1.09 Å", "H2 and H11": "1 N at 1.02 Å, facing 1 O at 1.81 to 1.89 Å (N–H···O 165 to 174°)", "Cl": "4 O (1 at 1.44, 2 at 1.45 and 1 at 1.46 Å)"}, "lowest_mixture_of_other_formulas": [{"formula": "NH4HCO3", "space_group": "Pccn", "share_of_atoms": 0.278, "formation_energy_eV_per_atom": -0.965, "structure_is_from": "the Materials Project"}, {"formula": "C3H3O3N3", "space_group": "C2/c", "share_of_atoms": 0.222, "formation_energy_eV_per_atom": -0.711, "structure_is_from": "the Materials Project"}, {"formula": "C", "share_of_atoms": 0.222}, {"formula": "NH4Cl", "space_group": "P-43m", "share_of_atoms": 0.167, "formation_energy_eV_per_atom": -0.706, "structure_is_from": "the Materials Project"}, {"formula": "ReO2", "space_group": "Pbcn", "share_of_atoms": 0.083, "formation_energy_eV_per_atom": -1.69, "structure_is_from": "the Materials Project"}, {"formula": "N2", "space_group": "P4_2/mnm", "share_of_atoms": 0.028, "formation_energy_eV_per_atom": -0.047, "structure_is_from": "the Materials Project"}], "energy_above_that_mixture_meV_per_atom": 465}, "measured": ["Measured at an unlisted temperature: a = 8.026 Å, b = 10.751 Å, c = 10.799 Å, α = 90.65°, β = 93.55° and γ = 109.83° (Inorganic chemistry, 2014; COD 4341461). The relaxed volume is 8.6% smaller. In the measured cell, the relaxed fractional coordinates put the farthest atom 0.47 Å from its measured place. One Cl atom's 4 nearest O in the measured crystal lie at a mean of 1.39 Å, and in the relaxed one the same atoms lie at a mean of 1.45 Å. Either the calculation or the measurement may be at fault, since published coordinates are often much less sure than the cell."], "notes_on_the_results": {"notes": ["DFT reaches this structure both by itself and after a learned potential has taken the relaxation's first steps. No distortion of lower symmetry was looked for, except any that an order of spins or orbitals brings, so the crystal may be unstable against one.", "Its volume ends 9% smaller than in the measured structure from which it began. The calculation leaves out thermal and zero-point expansion.", "The strongest bonds, judged by their lengths, form separate ReC₁₁O₃N₅H₁₁ and ClO₄ groups, and the shortest contact between those is O–H at 1.81 Å. Between atoms other than H it is O–N at 2.83 Å.", "No moments survive from a start with parallel spins.", "The band gap is indirect, from the zone-boundary point k = (0, 0, 0.5) to the zone-boundary point k = (0, 0.5, 0). The least direct gap lies at the zone-boundary point k = (0, 0.5, 0). Here k is in the reciprocal axes of the conventional cell."]}, "run_times": {"relaxation_and_ground_state": ["The learned potential PET-MAD, first guess at the structure, which DFT may not use (72 atoms): 70 s on 4 vCPUs (AMD EPYC).", "r²SCAN+rVV10 single point, 3 runs (72 atoms, 12 k-points): from 21 s to 28 s (spin-polarised) on 16 vCPUs (Intel Xeon), summing to 74 s.", "r²SCAN+rVV10 relaxation, 4 runs (72 atoms): from 18 s (12 k-points, 2 steps) to 1.8 min (12 k-points, 13 steps) on 16 vCPUs (Intel Xeon), summing to 4.6 min.", "r²SCAN+rVV10 single point with band energies, 3 runs (72 atoms, 12 k-points): from 23 s (bands at 60 k-points) to 51 s (bands at 69 k-points) on 16 vCPUs, summing to 2.0 min.", "r²SCAN+rVV10+SOC single point with band energies (72 atoms, 12 k-points, bands at 13 k-points): 29 s on 16 vCPUs (Intel Xeon).", "Together these used 2.3 vCPU-hours."]}}